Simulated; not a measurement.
{"formula": "Ba2YInS5", "space_group": "Cmc2_1", "property": "phonon spectrum", "method": {"name": "harmonic phonons by finite displacements in r²SCAN+rVV10", "program": "The DFT code for the forces and phonopy 4.13 for the interpolation, with our own scripts for the force constants and sums", "known_error": "In our tests of r²SCAN on insulators without moments, the highest optical frequency at Γ, without any longitudinal shift, was typically 1.3% from the measured one (91 crystals) and the entropy at 298 K 1.2% (62), with nine in ten within about 6 and 4%, but one soft polar mode was 30% too low."}, "notes": ["The force constants are from frozen waves at 6 distinct wavevectors, on a superlattice that is at least 8 Å across.", "The LO–TO splitting is from Born charges and ε∞ found by perturbation theory with r²SCAN.", "The optical frequencies at Γ are without the shift of the longitudinal modes.", "On a superlattice under 10 Å across the displacements may be off by 5% or more, since it has few of the long waves on which they rest.", "The sums over the modes are given whether or not the crystal survives to each temperature, and leave out anharmonicity and thermal expansion.", "An instability between the calculated wavevectors could be missed, as could a weak one to a uniform strain.", "The Debye temperature is that of a Debye spectrum with the same mean frequency, and can lie far from the usual one, which rests on the sound waves.", "The dispersion's lines are in the reciprocal axes of the conventional cell, and run from Γ up to the wave that doubles the primitive cell. A point with * is interpolated, which is least sure for the lowest branches, and can make a real mode imaginary. At ζ = 0 the longitudinal modes have their shift for that direction. On a superlattice under 10 Å across, a low mode with * can be off by half or more, as one was in our test of HfVGe.", "Wavevectors q are in the reciprocal axes of the conventional cell. After ≡ comes the shortest equivalent one.", "The remaining notes are on the crystal's structure and ground state.", "The gap in r²SCAN+rVV10 is typically 20 to 30% too narrow, by our tests."], "values": {"has_imaginary_modes": false, "highest_frequency_cm-1": 359, "optical_frequencies_at_gamma_cm-1": [51, 51, 57, 59, 62, 66, 69, 73, 74, 77, 81, 85, 87, 91, 91, 99, 102, 110, 120, 128, 141, 168, 171, 174, 176, 178, 179, 180, 182, 183, 189, 199, 203, 214, 214, 224, 225, 238, 245, 255, 264, 266, 275, 277, 281, 285, 295, 299, 300, 341, 357], "highest_longitudinal_frequency_at_gamma_cm-1": 359, "frequencies_at_zone_boundary_cm-1": {"q = (1, 0, 0) ≡ (0, 1, 0)": [29, 42, 44, 45, 46, 49, 62, 62, 64, 68, 70, 72, 76, 76, 80, 83, 91, 95, 104, 107, 118, 121, 130, 138, 168, 171, 175, 175, 176, 177, 180, 180, 191, 191, 204, 210, 213, 224, 225, 236, 241, 251, 258, 269, 270, 276, 280, 290, 290, 299, 300, 312, 342, 359], "q = (0, 0, 1/2)": [29, 29, 35, 35, 48, 48, 60, 60, 67, 67, 75, 75, 79, 79, 86, 86, 91, 91, 98, 98, 120, 120, 137, 137, 169, 169, 175, 175, 178, 178, 181, 181, 187, 187, 201, 201, 224, 224, 225, 225, 244, 244, 263, 263, 273, 273, 282, 282, 295, 295, 300, 300, 356, 356], "q = (1, 0, 1/2) ≡ (0, 1, 1/2)": [40, 40, 44, 44, 52, 52, 55, 55, 61, 61, 76, 76, 78, 78, 86, 86, 93, 93, 98, 98, 120, 120, 134, 134, 170, 170, 175, 175, 176, 176, 180, 180, 191, 191, 207, 207, 221, 221, 224, 224, 248, 248, 260, 260, 277, 277, 284, 284, 299, 299, 300, 300, 353, 353], "q = (1/2, 1/2, 0)": [62, 63, 64, 64, 72, 73, 74, 78, 79, 84, 87, 88, 92, 96, 104, 107, 113, 114, 123, 124, 133, 134, 165, 166, 171, 172, 173, 177, 188, 191, 198, 199, 201, 203, 208, 211, 219, 220, 224, 225, 242, 243, 249, 250, 256, 257, 272, 273, 285, 285, 318, 323, 337, 348], "q = (1/2, 1/2, 1/2)": [63, 63, 64, 64, 72, 72, 77, 77, 81, 81, 87, 87, 95, 95, 104, 104, 114, 114, 124, 124, 135, 135, 165, 165, 171, 171, 176, 176, 190, 190, 199, 199, 202, 202, 210, 210, 218, 218, 225, 225, 242, 242, 250, 250, 258, 258, 272, 272, 285, 285, 320, 320, 343, 343]}, "dispersion_cm-1": {"(ζ, 0, 0)": {"ζ = 0": [0, 0, 0, 51, 51, 57, 59, 62, 66, 70, 73, 74, 77, 82, 85, 87, 91, 91, 99, 102, 110, 120, 128, 141, 168, 171, 174, 177, 178, 179, 182, 183, 189, 199, 203, 206, 214, 214, 224, 238, 245, 255, 264, 266, 269, 275, 277, 281, 285, 295, 300, 330, 341, 357], "ζ = 1/2*": [61, 63, 63, 66, 71, 71, 76, 79, 80, 85, 87, 88, 93, 95, 104, 107, 113, 114, 123, 124, 132, 135, 164, 166, 170, 173, 175, 176, 188, 191, 198, 199, 200, 205, 208, 210, 219, 222, 222, 225, 242, 243, 249, 250, 256, 258, 272, 273, 284, 285, 317, 323, 337, 348], "ζ = 1": [29, 42, 44, 45, 46, 49, 62, 62, 64, 68, 70, 72, 76, 76, 80, 83, 91, 95, 104, 107, 118, 121, 130, 138, 168, 171, 175, 175, 176, 177, 180, 180, 191, 191, 204, 210, 213, 224, 225, 236, 241, 251, 258, 269, 270, 276, 280, 290, 290, 299, 300, 312, 342, 359]}, "(0, ζ, 0)": {"ζ = 0": [0, 0, 0, 51, 51, 57, 59, 62, 66, 69, 73, 75, 77, 81, 87, 87, 91, 91, 99, 102, 116, 120, 128, 142, 168, 171, 174, 176, 179, 180, 182, 183, 185, 189, 199, 209, 214, 224, 225, 238, 245, 255, 256, 264, 267, 275, 280, 285, 294, 299, 300, 313, 341, 359], "ζ = 1/2*": [20, 24, 31, 44, 53, 56, 58, 62, 65, 67, 71, 73, 74, 81, 85, 91, 93, 94, 95, 104, 118, 120, 129, 141, 168, 171, 174, 177, 177, 179, 180, 181, 188, 190, 202, 208, 214, 224, 225, 238, 242, 253, 258, 265, 269, 276, 280, 287, 292, 299, 300, 313, 342, 359], "ζ = 1": [29, 42, 44, 45, 46, 49, 62, 62, 64, 68, 70, 72, 76, 76, 80, 83, 91, 95, 104, 107, 118, 121, 130, 138, 168, 171, 175, 175, 176, 177, 180, 180, 191, 191, 204, 210, 213, 224, 225, 236, 241, 251, 258, 269, 270, 276, 280, 290, 290, 299, 300, 312, 342, 359]}, "(0, 0, ζ)": {"ζ = 0": [0, 0, 0, 51, 53, 57, 59, 62, 66, 69, 73, 74, 77, 81, 85, 91, 91, 91, 99, 102, 110, 126, 130, 141, 168, 171, 174, 176, 178, 180, 180, 182, 185, 189, 201, 203, 214, 224, 225, 232, 238, 254, 259, 266, 267, 277, 281, 283, 295, 296, 299, 300, 354, 357], "ζ = 1/4*": [15, 18, 25, 42, 49, 58, 60, 65, 67, 68, 69, 75, 78, 81, 84, 90, 91, 91, 97, 100, 114, 123, 133, 140, 168, 170, 174, 176, 178, 180, 181, 182, 186, 188, 201, 202, 218, 224, 225, 230, 240, 250, 261, 266, 270, 276, 281, 283, 295, 296, 299, 300, 354, 357], "ζ = 1/2": [29, 29, 35, 35, 48, 48, 60, 60, 67, 67, 75, 75, 79, 79, 86, 86, 91, 91, 98, 98, 120, 120, 137, 137, 169, 169, 175, 175, 178, 178, 181, 181, 187, 187, 201, 201, 224, 224, 225, 225, 244, 244, 263, 263, 273, 273, 282, 282, 295, 295, 300, 300, 356, 356]}}, "density_of_states": {"bin_width_cm-1": 20, "percent_of_modes": [0, 1, 5, 13, 9, 7, 6, 1, 9, 9, 8, 5, 8, 6, 4, 2, 2, 3]}, "mean_frequency_cm-1": 172, "mean_frequency_by_element_cm-1": {"Ba": 91, "Y": 147, "In": 121, "S": 219}, "debye_temperature_of_the_mean_frequency_K": 329, "widest_gap_cm-1": 7, "branch_groups": [{"branches": 52, "range_cm-1": [0, 330], "kinetic_energy_percent": {"S": 55, "Ba": 23, "Y": 12, "In": 11}}, {"branches": 2, "range_cm-1": [337, 359], "kinetic_energy_percent": {"S": 79, "In": 20}}], "zero_point_energy_meV_per_atom": 31.9, "vibrational_free_energy_meV_per_atom": {"50 K": 31, "100 K": 27, "200 K": 7, "298 K": -23, "600 K": -160, "1000 K": -400}, "vibrational_entropy_J_per_K_mol_atoms": {"50 K": 4.3, "100 K": 12.2, "200 K": 25.3, "298 K": 34.3, "600 K": 51.1, "1000 K": 63.7}, "isochoric_heat_capacity_J_per_K_mol_atoms": {"50 K": 7.7, "100 K": 15.5, "200 K": 21.6, "298 K": 23.3, "600 K": 24.5, "1000 K": 24.8}, "isochoric_specific_heat_at_298_K_J_per_g_K": 0.328, "mean_on_site_force_constant_N_per_m": {"Ba": 77, "Y": 136, "In": 156, "S": 99}, "rms_displacement_along_one_axis_at_298_K_Å": {"Ba": 0.101, "Y": 0.093, "In": 0.112, "S": 0.102}, "rms_displacement_along_one_axis_at_0_K_Å": {"Ba": 0.04, "Y": 0.04, "In": 0.042, "S": 0.054}, "rms_displacement_by_axis_at_298_K_Å": {"Ba": {"a": 0.092, "b": 0.105, "c": 0.107}, "Y": {"a": 0.085, "b": 0.097, "c": 0.095}, "In": {"a": 0.095, "b": 0.129, "c": 0.109}, "S": {"a": 0.097, "b": 0.105, "c": 0.104}}}, "structure": {"cell": {"a": 4.12, "b": 17.97, "c": 12.887}, "sites": [["Ba", "4a", 0, 0.115, 0], ["Ba", "4a", 0, 0.1343, 0.3705], ["Y", "4a", 0, 0.2121, 0.6645], ["In", "4a", 0, 0.4518, 0.2411], ["S", "4a", 0, 0.0508, 0.6323], ["S", "4a", 0, 0.2893, 0.0269], ["S", "4a", 0, 0.3154, 0.3087], ["S", "4a", 0, 0.3581, 0.6821], ["S", "4a", 0, 0.4944, 0.9116]], "relaxed_in": "r²SCAN+rVV10", "starting_structure": "a calculated one from the Alexandria database"}, "ground_state": {"method": "r²SCAN+rVV10", "program": "dft", "energy_above_hull_meV_per_atom": 5, "magnetic_order": "none"}, "notes_on_the_results": {"notes": ["The zone's boundary is listed only where a wave doubles the cell. The softest mode there has 53% of its kinetic energy on Ba, 18% on S, 16% on Y and 13% on In. Ba moves furthest."]}, "run_times": {"this_property": ["r²SCAN+rVV10 single point, 145 runs: from 9 s (18 atoms, 64 k-points) to 45 s (36 atoms, 32 k-points) on 16 vCPUs, summing to 58 min.", "r²SCAN DFPT permittivity and Born charges with their ground state (18 atoms, 40 k-points, further k-points of its own for the field's response): 37 s on 16 vCPUs (AMD EPYC).", "phonopy, phonon spectrum and thermal properties from given force constants (18 atoms): 8 s on 4 vCPUs (Intel Xeon).", "phonopy, phonon density of states from given force constants (18 atoms): 3 s on 4 vCPUs (Intel Xeon).", "phonopy, phonon dispersion from given force constants (18 atoms): 2 s on 4 vCPUs (Intel Xeon).", "Together these used 16 vCPU-hours."]}}